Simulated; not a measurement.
{"what": "the F 1s, Hf 4f, Ti 2p and O 1s XPS lines at a defect", "defect": "F in place of O", "place": "2.1 Å from the electrode's outer plane at interface 1", "stack": "monoclinic HfO₂(010) between TiN(001) electrodes", "series": ["XPS lines: Impurities in place of O at interface 1, in a stack of monoclinic HfO₂(010) between TiN(001) electrodes, by the element", "XPS lines: F in place of O at the interface, for monoclinic HfO₂ between electrodes, by the electrode"], "model": "The clean cell has 288 atoms and an area of 107 Å², with sides of 10.6 and 10.7 Å. It repeats the electrode and the oxide with no vacuum, so it's a shorted capacitor with two interfaces, whose outer planes of metal are 21.5 Å apart. The electrode is 5 atomic planes of rock-salt TiN(001). It's strained by +2.5% and −3.0% in the plane, to fit the oxide, which has r²SCAN's lattice. The oxide has its exact formula, with no further oxygen for the electrode. From interface 1 to 2, its planes of 8 cations have 12, 12, 16, 16, 16, 16, 13 and 11 O atoms before, between and after them. The electrode has drawn O outwards, so that the oxide's outer layers are rebuilt and have O vacancies of their own. The learned potential PET-MAD annealed its faces from 2200 K, with springs that kept the electrode whole and the layers from mixing. r²SCAN took the lowest of 3 such stacks, tried 14 local disturbances on it (none of the last round lowered it by over 0.06 eV), and relaxed its atoms and period. It is one model, and a real interface has many structures. ", "method": "XPS binding energies by ΔSCF in VASP 6.6.1, with plane waves to 420 eV and PAW potentials, in the meta-GGA r²SCAN, the meta-GGA LAK and the GGA PBEsol, each self-consistent. A binding energy is the total energy with one core electron taken from one atom, less the ground state's, with the atoms held. The valence electrons relax about the hole. The hole is spherical and has no spin, and the other core electrons are frozen, so there are no multiplets, spin–orbit splittings, satellites or widths. The structures were relaxed beforehand in our DFT code's r²SCAN. The runs have the one k-point (¼, ¼, 0), 0.2 eV of Gaussian smearing and no spin. The electron goes to the Fermi level, so the cell stays neutral. The hole's periodic images are removed by this study's own model of a Gaussian charge between grounded plates, with the oxide's calculated optical permittivity. The metal's electrons screen the hole, partly on its own atom, whose gain is counted in the bands within about 1 eV of the Fermi level. Holes are made only in the metal and within about 5.5 Å of it, since in so small a cell a further one and its images can pull the oxide's conduction band down to the Fermi level. The defect has the lowest form that a search found near its site, from starts that were built by rule or proposed by learned potentials. It's named as it was built, and its bonds show what it became. Only a few of the added and near atoms have a hole. Most near ones were picked for a bond to an added atom or for the largest change of their potential in our DFT code, so they aren't typical. The Fermi level sets its charge. Its own images are removed by that model too, with the static permittivity and a charge that is fitted to the far atoms' levels. The PAW files are F, Hf_sv_GW, N, O and Ti_sv. Where mixing didn't settle, a run went on by direct minimisation, and any error from FEXCP is that first try's.", "known_errors": "Against measurements, this study's HSE06 values (r²SCAN's at metals) were off on average by 0.32 eV (28.4%) in 55 shifts of atoms at interfaces or defects (with the right sign in 50 of the 51 of 0.3 eV or more), 0.33 eV (12.1%) in 16 shifts between layers (with the right sign in 16 of the 16 of 0.3 eV or more) and 0.42 eV (42% of a typical shift of 1 eV) in 38 lines counted from another element's or from a metal's Fermi level. Our marks are 25% with nine right signs in ten for each of the first two groups, and 0.5 eV for the third. By those, the first misses. Without GeO₂'s values, whose miss led us to change Ge's PAW file, the first group was 0.29 eV (26.6%) off, and the first misses. 49 more measured values have no calculated one. A measured peak's assignment to a bonding is itself often inferred, and some were measured on another shell, as Ga's and Ge's 3d. Of the shifts in the first two groups, O's 12 were 0.50 eV (32.1%) off. As a test of the frozen core, HSE06's shifts between gas molecules were set against all-electron ΔSCF in PySCF: F 1s was, on average over 9 shifts, 0.05 eV (3%) off, mostly too large; Hf 4f was, on average over 3 shifts, 0.29 eV (21%) too large; Ti 2p was, in one shift, 0.29 eV (7%) too large; O 1s was, on average over 15 shifts, 0.02 eV (1%) off. The oxide's binding energies include this model's interface dipole, and are probably too high: against 18 measurements, such stacks' barriers for electrons in our DFT code's HSE06 were 0.8 eV off on average (25%) with oxidised interfaces and 1.3 eV (42%) with stoichiometric ones, mostly too low. In r²SCAN, in two stacks on Ru, a 4 × 4 mesh of k-points lowered the metal's line by 0.12 to 0.13 eV, which can be most of a metal atom's shift, and six of the oxide's by up to 0.06 eV (6% of a shift of 1 eV). In four stacks, twice the area moved eight of the oxide's lines by −0.07 to +0.12 eV. It raised most those whose hole draws part of an electron into the oxide, as happens where the barrier is low. ", "notes": ["With the defect, O137 lies 1.9 Å from its own site in the clean stack; 16 bonds beyond the defect's own atoms have formed or broken, so the changes include a rearrangement of the stack.", "The electrode has drawn O outwards, so that the oxide's outer layers are rebuilt and have O vacancies of their own. ", "No value is given where the hole and its periodic images pull an empty level of the oxide down to the Fermi level, and so draw electrons from the metal, which sudden photoemission need not do. That is so in r²SCAN, LAK and PBEsol for Hf254 in the clean stack, Hf156 in the clean stack and Hf253 in the clean stack, and in LAK for O137 with the defect.", "A hole within 3.5 Å of the metal can take much of an electron from it. Its value is then that of this well-screened state, which lies up to about 1 eV under the poorly screened one, may hold only part of the line's intensity, and doesn't count in a mean line. That is so in r²SCAN, LAK and PBEsol for Hf134 in the clean stack and Hf134 with the defect."], "conventions": "A shift is positive where the binding energy is higher, and counts from a layer's mean line in the clean stack: Hf 4f and O 1s from that of the monoclinic HfO₂(010) and Ti 2p from that of the electrode. A mean line is that of the layer's regular inner atoms, with their mean initial state and the mean screening of up to three of them. In the oxide they are those 3 to 5.5 Å from the metal, which screens them more than it would a thick film, and so unevenly that this zero is uncertain by a few tenths of an eV. A shift's initial-state part is that of the core's Kohn–Sham level in the ground state, and its final-state part is the rest, which comes from how the hole is screened. Each binding energy is calculated as a difference from the same line in a gas, and put on an absolute scale by the measured F 1s at 694.23 eV in HF (as given in Huang, J. Chem. Theory Comput., 20, 7990, 2024), Ti 2p₃/₂ at 465.4 eV in TiCl₄ (as given in Kahk, Faraday Discuss., 236, 364, 2022) and O 1s at 539.9 eV in H₂O (as given in Huang, J. Chem. Theory Comput., 20, 7990, 2024). A shift uses no measured value. Bader charges are our DFT code's, in r²SCAN, without the hole. Atoms keep their numbers in the clean stack. A depth counts from the plane that divides two layers, which an interface's own atoms can lie on either side of. Added atoms follow the last. A change is an atom's binding energy with the defect, less its own in the clean stack. Places in Å count from the defect's centre, with z across the layers.", "mean_lines_of_the_clean_stack": [{"line": "Ti 2p", "layer": "electrode", "inner_atoms": 12, "of_which_a_hole_counts_in_the_mean": 1, "shift_eV": "the zero", "Ti 2p₃/₂ binding energy from the Fermi level, eV": {"r²SCAN": 455.09, "LAK": 454.97, "PBEsol": 455.52}, "standard_deviation_of_their_initial_state_shifts_in_PBEsol_eV": 0.02}, {"line": "Hf 4f", "layer": "monoclinic HfO₂(010)", "inner_atoms": 9, "of_which_a_hole_counts_in_the_mean": 0, "shift_eV": "the zero", "standard_deviation_of_their_initial_state_shifts_in_PBEsol_eV": 0.33}, {"line": "O 1s", "layer": "monoclinic HfO₂(010)", "inner_atoms": 25, "of_which_a_hole_counts_in_the_mean": 3, "shift_eV": "the zero", "O 1s binding energy from the Fermi level, eV": {"r²SCAN": 531.34, "LAK": 531.37, "PBEsol": 531.31}, "standard_deviation_of_their_initial_state_shifts_in_PBEsol_eV": 0.31, "part of the line that is screening by the other layers, in the continuum model, eV": -0.27}], "the_same_atoms_in_the_clean_stack": [{"atom": "Hf134", "place": "2.4 Å into the monoclinic HfO₂(010) from the electrode's outer plane at interface 1", "bonds_angstrom": {"O126": 1.966, "O138": 2.002, "O127": 2.066, "O146": 2.147, "O121": 2.207, "N106": 2.317}, "bader_charge": 2.65, "Hf 4f binding energy from the Fermi level, less that of gaseous HfF₄ from the vacuum, eV": {"r²SCAN": -8.48, "LAK": -8.31, "PBEsol": -8.54}, "its_gain_of_electrons_with_the_hole_in_r²SCAN": 0.48}, {"atom": "Ti105", "place": "in the electrode's outer plane at interface 1", "bonds_angstrom": {"N75": 2.063, "N101": 2.081, "O126": 2.1, "N106": 2.114, "N98": 2.137, "N102": 2.137}, "bader_charge": 1.89, "Ti 2p shift, eV": {"r²SCAN": 0.1, "LAK": 0.11, "PBEsol": 0.08}, "parts_of_PBEsol's_shift_eV": {"initial_state": 0.09, "final_state": -0.01}, "Ti 2p₃/₂ binding energy from the Fermi level, eV": {"r²SCAN": 455.19, "LAK": 455.07, "PBEsol": 455.6}}, {"atom": "O137", "place": "4.2 Å into the monoclinic HfO₂(010) from the electrode's outer plane at interface 1", "bonds_angstrom": {"Hf154": 1.884, "Hf129": 2.016}, "bond_angles_degrees": [177], "bader_charge": -1.26, "O 1s shift, eV": {"r²SCAN": -1.03, "LAK": -1.02, "PBEsol": -1.0}, "parts_of_PBEsol's_shift_eV": {"initial_state": -1.0, "final_state": 0.0}, "O 1s binding energy from the Fermi level, eV": {"r²SCAN": 530.3, "LAK": 530.35, "PBEsol": 530.32}, "its_gain_of_electrons_with_the_hole_in_r²SCAN": 0.0}], "with_the_defect": [{"place": "2.1 Å into the monoclinic HfO₂(010) from the electrode's outer plane at interface 1", "new_bonds_angstrom": {"N102–Hf136": 2.23, "Ti105–F289": 2.17, "N108–Hf129": 2.68, "O124–Hf129": 2.18, "Hf129–O139": 2.17, "Hf129–O142": 2.75, "Hf129–O152": 2.38, "Hf130–O138": 2.33, "Hf130–O140": 2.1, "Hf134–O137": 2.06, "Hf134–F289": 2.1, "Hf136–F289": 2.34, "O137–Hf158": 2.13}, "broken_bonds_angstrom": {"N101–Hf129": 4.03, "O122–Hf129": 4.86, "Hf129–O137": 7.6, "Hf129–O141": 4.24, "Hf136–O140": 3.31, "Hf136–O151": 3.03}, "atoms_with_a_hole": [{"atom": "F289", "which": "added", "place": "2.1 Å into the monoclinic HfO₂(010) from the electrode's outer plane at interface 1", "bonds_angstrom": {"Hf134": 2.102, "Ti105": 2.166, "Hf136": 2.34}, "bond_angles_degrees": [100, 103, 103], "bader_charge": -0.79, "F 1s binding energy from the Fermi level, eV": {"r²SCAN": 686.33, "LAK": 686.51, "PBEsol": 686.12}, "its_gain_of_electrons_with_the_hole_in_r²SCAN": 0.0}, {"atom": "Hf134", "which": "bonded to the added F", "place": "2.6 Å into the monoclinic HfO₂(010) from the electrode's outer plane at interface 1", "bonds_angstrom": {"O138": 2.057, "O137": 2.062, "O127": 2.084, "F289": 2.102, "O146": 2.179, "O121": 2.276, "N106": 2.451}, "bader_charge": 2.67, "Hf 4f binding energy from the Fermi level, less that of gaseous HfF₄ from the vacuum, eV": {"r²SCAN": -8.07, "LAK": -7.91, "PBEsol": -8.11}, "its_gain_of_electrons_with_the_hole_in_r²SCAN": 0.64, "change_eV": {"r²SCAN": 0.41, "LAK": 0.39, "PBEsol": 0.43}, "parts_of_PBEsol's_change_eV": {"initial_state": 0.6, "final_state": -0.17}}, {"atom": "Ti105", "which": "bonded to the added F", "place": "in the electrode's outer plane at interface 1", "bonds_angstrom": {"N75": 2.015, "N101": 2.073, "N98": 2.092, "N106": 2.135, "F289": 2.166, "N102": 2.196}, "bader_charge": 1.84, "Ti 2p shift, eV": {"r²SCAN": -0.01, "LAK": -0.02, "PBEsol": -0.02}, "parts_of_PBEsol's_shift_eV": {"initial_state": 0.01, "final_state": -0.03}, "Ti 2p₃/₂ binding energy from the Fermi level, eV": {"r²SCAN": 455.08, "LAK": 454.95, "PBEsol": 455.51}, "change_eV": {"r²SCAN": -0.11, "LAK": -0.12, "PBEsol": -0.09}, "parts_of_PBEsol's_change_eV": {"initial_state": -0.08, "final_state": -0.01}}, {"atom": "O137", "which": "2.6 Å from the defect's centre", "place": "4.3 Å into the monoclinic HfO₂(010) from the electrode's outer plane at interface 1", "bonds_angstrom": {"Hf154": 2.039, "Hf134": 2.062, "Hf158": 2.134}, "bond_angles_degrees": [102, 107, 150], "bader_charge": -1.32, "O 1s shift, eV": {"r²SCAN": 0.19, "PBEsol": 0.18}, "parts_of_PBEsol's_shift_eV": {"initial_state": 0.12, "final_state": 0.06}, "O 1s binding energy from the Fermi level, eV": {"r²SCAN": 531.53, "PBEsol": 531.5}, "its_gain_of_electrons_with_the_hole_in_r²SCAN": 0.01, "change_eV": {"r²SCAN": 1.22, "PBEsol": 1.18}, "parts_of_PBEsol's_change_eV": {"initial_state": 1.12, "final_state": 0.06}}], "near_atoms_angstrom": {"F289": [0.0, 0.0, 0.0], "Hf134": [-1.88, 0.77, 0.54], "Ti105": [0.0, 0.14, -2.16], "Hf136": [-0.28, -2.31, 0.27], "O146": [-2.16, -1.31, -0.05], "O137": [-0.73, 1.2, 2.19], "N102": [-0.33, -2.02, -1.94], "O141": [-0.19, -1.68, 2.26], "N106": [-2.07, 0.6, -1.9], "N101": [2.01, -0.33, -2.08], "O122": [2.34, 1.85, 0.04], "O123": [1.71, -2.52, 0.03], "N98": [0.25, 2.21, -2.08], "O127": [-1.93, 2.81, 0.1], "O138": [-2.79, -0.18, 2.12], "Ti104": [2.23, 1.75, -2.09], "Ti118": [-2.38, -1.59, -2.13]}, "PBEsol's initial-state changes of the near atoms' lines, with no hole, eV": {"Hf134 4f": 0.6, "Ti105 2p": -0.08, "Hf136 4f": -0.07, "O146 1s": -0.12, "O137 1s": 1.12, "N102 1s": 0.22, "O141 1s": 0.0, "N106 1s": -0.04, "N101 1s": -0.23, "O122 1s": -0.48, "O123 1s": 0.64, "N98 1s": 0.05, "O127 1s": 0.19, "O138 1s": -0.03, "Ti104 2p": 0.02, "Ti118 2p": -0.03}}], "agreement_of_the_functionals_on_the_changes": {"margin": 0.1, "all methods": {"on_each_atom's_sign": {"agree": 2, "disagree": 0, "too_close_to_tell": 1}, "on_each_pair's_order": {"agree": 3, "disagree": 0}}, "PBEsol against r²SCAN": {"on_each_atom's_sign": {"agree": 2, "disagree": 0, "too_close_to_tell": 1}, "on_each_pair's_order": {"agree": 3, "disagree": 0}, "mean_difference": 0.0, "mean_absolute_difference_as_percent_of_the_mean_size": 4.6, "mean_absolute_difference_in_changes_between_atoms_as_percent_of_their_mean_size": 4.5}, "LAK against r²SCAN": {"on_each_atom's_sign": {"agree": 2, "disagree": 0}, "on_each_pair's_order": {"agree": 1, "disagree": 0}, "mean_difference": -0.015, "mean_absolute_difference_as_percent_of_the_mean_size": 5.8, "mean_absolute_difference_in_changes_between_atoms_as_percent_of_their_mean_size": 1.9}}, "median minutes for one hole on 32 CPUs, with each functional starting from the last one's orbitals": {"PBEsol": 16.1, "r²SCAN": 16.4, "LAK": 17.2}, "run_times": ["single points of the ground state in VASP, in PBEsol, then r²SCAN, then LAK, 2 runs (288 atoms): 1,960 to 6,211 s each on 32 vCPUs (AMD EPYC).", "single points with a core hole in VASP, in PBEsol, then r²SCAN, then LAK, 14 runs (288 atoms): 1,412 to 11,278 s each on 32 vCPUs (AMD EPYC, Intel Xeon)."]}